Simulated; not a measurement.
{"formula": "Cs2In2(Te4O10)(TeO3)2", "space_group": "P-1", "property": "relaxed structure and ground state", "method": {"name": "optB86b-vdW", "program": "VASP 6.6.1", "in_general": "The crystal is relaxed with density functional theory in VASP, a plane-wave PAW code, using optB86b-vdW, a nonlocal van der Waals functional, with spin. DFT starts from a learned potential's guess (PET-MAD or PET-OMat) where that lies near the starting structure, and from the starting structure too where the guess goes far. A few collinear magnetic orders are tried wherever a moment survives, and the relaxation keeps the starting symmetry unless such an order lowers it. All this is at 0 K, for perfectly ordered crystals, without zero-point energy, spin–orbit coupling or a Hubbard U. VASP gives the energies, forces and stresses, and our own optimiser moves the atoms and the cell, with the stress corrected for the finite cutoff."}, "notes": ["Its formula, as written here, counts as 2 formula units."], "structure": {"cell": {"a": 5.831, "b": 7.747, "c": 11.247, "alpha": 79.55, "beta": 89.38, "gamma": 68.87}, "sites": [["Cs", "2i", 0.1717, 0.61, 0.3393], ["In", "1a", 0, 0, 0], ["In", "1f", 0.5, 0, 0.5], ["Te", "2i", 0.0773, 0.829, 0.6528], ["Te", "2i", 0.23, 0.5011, 0.9201], ["Te", "2i", 0.4821, 0.0321, 0.1628], ["O", "2i", 0.1139, 0.4546, 0.1059], ["O", "2i", 0.1685, 0.2281, 0.4219], ["O", "2i", 0.2059, 0.7516, 0.9249], ["O", "2i", 0.2512, 0.5687, 0.7314], ["O", "2i", 0.2482, 0.1316, 0.9114], ["O", "2i", 0.2655, 0.8998, 0.1568], ["O", "2i", 0.2821, 0.8193, 0.5204], ["O", "2i", 0.3817, 0.0726, 0.676]], "relaxed_in": "optB86b-vdW", "starting_structure": "a measured one from the Crystallography Open Database", "before_relaxation": {"space_group": "P-1", "cell": {"a": 5.808, "b": 7.746, "c": 11.288, "alpha": 79.55, "beta": 89.42, "gamma": 69.38}, "sites": [["Cs", "2i", 0.1813, 0.61, 0.3391], ["In", "1a", 0, 0, 0], ["In", "1f", 0.5, 0, 0.5], ["Te", "2i", 0.0766, 0.8259, 0.6523], ["Te", "2i", 0.2215, 0.5085, 0.9205], ["Te", "2i", 0.4861, 0.0241, 0.1659], ["O", "2i", 0.1107, 0.465, 0.1026], ["O", "2i", 0.1648, 0.2218, 0.4293], ["O", "2i", 0.184, 0.7561, 0.9228], ["O", "2i", 0.2338, 0.5731, 0.7342], ["O", "2i", 0.2395, 0.1287, 0.9023], ["O", "2i", 0.2743, 0.8955, 0.1481], ["O", "2i", 0.2936, 0.8137, 0.5306], ["O", "2i", 0.4068, 0.0767, 0.6727]]}}, "values": {"volume_Å3_per_atom": 17.89, "density_g_per_cm3": 5.42, "formation_energy_eV_per_atom": -1.388, "band_gap_eV": 2.99, "least_direct_gap_eV": 2.99, "magnetic_order": "none"}, "measured": ["Measured at 298 K: a = 5.808 Å, b = 7.746 Å, c = 11.288 Å, α = 79.55°, β = 89.42° and γ = 69.38° (Bae et al., Inorganic Chemistry, 2014; COD 4341257). The relaxed volume is 0.3% smaller. In the measured cell, the relaxed fractional coordinates put every atom within 0.17 Å of its measured place."], "notes_on_the_results": {"notes": ["Relaxed Cs₂In₂(Te₄O₁₀)(TeO₃)₂ (its formula unit is taken as CsInTe₃O₈): space group P-1, 26 atoms in the primitive cell, 17.89 Å³ per atom, 5.42 g/cm³", "Neighbours: Cs has 10 O at 2.94 to 3.78 Å [1 more O at 4.16 Å]. In1 and In2 have 6 O at 2.15 to 2.19 Å [InO₆ octahedron, angles 86 to 94°]. Te1 and Te3 have 3 O at 1.89 to 1.94 Å [TeO₃ trigonal pyramid]. Te2 has 4 O at 1.91 to 2.20 Å. O1 has 2 Te at 1.92 and 2.20 Å (102° apart) and 1 Cs at 3.15 Å. O2 and O7 have 1 Te at 1.89 Å, 1 In at 2.15 to 2.19 Å (Te–O–In 118 to 119°) and 2 Cs (1 at 2.94 to 3.03 and 1 at 3.47 to 3.78 Å). O3 has 1 Te at 1.91 Å and 1 In at 2.18 Å (Te–O–In 143°). O4 has 2 Te at 1.94 and 2.10 Å (117° apart) and 2 Cs at 3.29 and 3.40 Å. O5 and O8 have 1 Te at 1.90 to 1.92 Å, 1 In at 2.19 Å (Te–O–In 115 to 133°) and 1 Cs at 3.26 to 3.54 Å. O6 has 1 Te at 1.90 Å, 1 In at 2.19 Å (Te–O–In 116°) and 1 Cs at 2.96 Å. The shortest Cs–Te distance is 4.07 Å.", "Formation energy: −1.388 eV per atom, from bcc Cs (space group Im-3m), tetragonal In (space group I4/mmm), trigonal Te (space group P3_121) and O₂ molecules.", "Magnetism: no moments survive from a start with parallel spins.", "Band gap (optB86b-vdW): 2.99 eV, direct, at the zone-boundary point k = (0.5, 0.5, 0.5). The conduction bands are as low at a point near k = (0.53, 0.37, 0.42), to within 0.01 eV. Here k is in the reciprocal axes of the conventional cell."]}, "run_times": {"this_calculation": ["The learned potential PET-MAD, first guess at the structure, which DFT may not use (26 atoms): 19 s on 4 vCPUs (Intel Xeon).", "VASP, optB86b-vdW single point, 2 runs (26 atoms): 2.3 min (12 k-points, spin-polarised, light settings) and 6.0 min (48 k-points) on 32 vCPUs (AMD EPYC).", "The learned potential PET-OMat, finite-difference Hessian to precondition DFT's relaxation (26 atoms): 17 s on 4 vCPUs (Intel Xeon).", "VASP, optB86b-vdW relaxation (26 atoms, 12 k-points, 8 steps): 12 min on 32 vCPUs (AMD EPYC).", "VASP, optB86b-vdW single point with band energies (26 atoms, 24 k-points, bands at 126 k-points): 12 min on 32 vCPUs (AMD EPYC).", "Together these used 17 vCPU-hours."]}}